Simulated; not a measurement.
{"formula": "Ba2Ni3O8", "space_group": "C2/m", "property": "spin–orbit splittings at the band edges", "method": {"name": "r²SCAN with spin–orbit coupling", "program": "dft", "known_error": "In our tests on 11 semiconductors with no atom heavier than tellurium, r²SCAN's split-off energies were typically 5% under the measured ones (in Carrier and Wei, arXiv:cond-mat/0403409), while its gaps are usually too narrow, and its spin splittings have had only one test against measurement (Sakano et al., arXiv:1205.3005)."}, "notes": ["The bands, and so the gap, were made self-consistent with spin–orbit coupling, with no atom moved.", "The crystal has an inversion, which with time reversal keeps every level twofold, so no band's spins are split.", "Coordinates of k are in the reciprocal axes of the conventional cell.", "The remaining notes are on the crystal's structure and ground state.", "In a compound of low-spin Fe, Co or Ni without moments, the gap in r²SCAN+U can be too wide as well as too narrow."], "structure": {"cell": {"a": 12.28, "b": 5.832, "c": 5.016, "beta": 108.85}, "sites": [["Ba", "4i", 0.2802, 0, 0.8191], ["Ni", "2a", 0, 0, 0], ["Ni", "4h", 0, 0.2501, 0.5], ["O", "4i", 0.0833, 0, 0.3925], ["O", "4i", 0.4099, 0, 0.5285], ["O", "8j", 0.0841, 0.2208, 0.8802]], "relaxed_in": "r²SCAN+U (U = 2.4 eV on Ni)", "starting_structure": "a guess, made by putting other elements into a known structure and scaling its cell"}, "values": {"r²SCAN_gap_without_the_coupling_eV": 0.86, "r²SCAN_gap_with_the_coupling_eV": 0.86, "valence_top_at": "near k = (1.08, 0.03, −0.21)", "conduction_bottom_at": "near k = (0.46, 0.5, −0.49)", "valence_spin_splitting_meV": 0, "valence_spin_splitting_coefficient_α_eV_Å": 0, "conduction_spin_splitting_meV": 0, "conduction_spin_splitting_coefficient_α_eV_Å": 0}, "ground_state": {"method": "r²SCAN+U", "program": "dft", "energy_above_hull_meV_per_atom": 184, "magnetic_order": "none"}, "notes_on_the_results": {"notes": ["Without the coupling, neither edge is a threefold level that lies clear of the other bands, so no split-off energy is given."]}, "run_times": {"this_property": ["r²SCAN single point, 2 runs (13 atoms): 9 s (60 k-points) and 16 s (240 k-points) on 4 vCPUs (AMD EPYC).", "r²SCAN single point with band energies (13 atoms, 144 k-points, bands at 190 k-points): 15 s on 16 vCPUs (AMD EPYC).", "r²SCAN single point with band energies (13 atoms, 144 k-points, bands at 26 k-points): 13 s on 4 vCPUs (AMD EPYC).", "r²SCAN+SOC single point with band energies (13 atoms, 84 k-points, with a search for the band edges over many further k-points): 17 s on 16 vCPUs (AMD EPYC).", "Together these used 11 vCPU-minutes."]}}